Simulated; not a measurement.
{"material": "amorphous P₀.₉Ca₀.₁O₂.₃₅ on GaN", "family": "amorphous insulators on GaN and silicon carbide", "design": {"channel": "GaN", "host": "P", "guest": "Ca", "share": 0.1, "nitrogen": 0}, "what": "one periodic stack of amorphous P₀.₉Ca₀.₁O₂.₃₅ and GaN(0001), with two interfaces", "formula": "Ca3Ga120H18N120O87P30", "method": "Quenched from the melt with the learned potential PET-MAD, and partly relaxed in r²SCAN with the channel's inner planes held. The barriers use this stack's line-up, HSE06 edges for the channel, and dielectric-dependent PBE0 edges for the vibrating glass. The channel is two mirrored halves, whose backs are capped with hydrogen and face each other across a gap.", "check_against_measurements": {"summary": "Barriers for holes were compared with 18 photoemission values from three groups, mostly of simple oxides on GaN. A change of insulator within one group's values was 0.63 eV off, against 1.03 eV for predicting no change, but among the metal oxides alone it was hardly better than predicting no change. Barriers for electrons failed the same check (1.6 eV off, no better than no change), and oxynitrides, the interface's own dipole and the other properties are unchecked.", "properties": {"barrier for holes": {"bar": "missed, with an error in a change of 0.63 eV, where 0.5 was allowed and predicting no change gives 1.03", "least_change_taken_as_resolved": "0.65 eV"}}, "failed": {"barrier for electrons": "an error in a change of 1.63 eV, against a bar of 0.50 and 1.60 for predicting no change"}}, "known_limit": "Against 12 measured cases on GaN and SiC, ten of this method's conduction edges were within about 0.8 eV, as often high as low. MgO's was about 3 eV too low, and that of an oxide of Al and Ti 1.5 eV too high. So a change in the barrier for electrons between insulators was no better than predicting none.", "caveats": ["By our own rule, a cell is partly crystallised if its cations' strongest Bragg peak is over half a perfect crystal's. Glassy ones have 0.15 to 0.4 of it, and some lie between.", "The hybrid's gaps of these glasses can miss those of real films by about 2 eV either way. Silica's is 9.9 eV against a measured 8.9 (Afanas'ev and Stesmans, 2000), and MgO's barriers on GaN are 2.3 eV for holes and 0.1 for electrons, against a measured 1.2 and 2.8 (Supardan and colleagues, 2019)."], "quench_ps": 13.8, "partly_crystallised": false, "strongest_bragg_peak_of_the_cations": 0.245, "barriers_ev": {"electrons": 5.311, "holes": 0.489}, "r2scan_gap_at_one_k_point_ev": 0.147, "largest_force_left_ev_angstrom": 0.323, "structure_from_learned_potential": {"lattice_angstrom": [[9.567, 5.524, 0.0], [-9.567, 5.524, 0.0], [0.0, 0.0, 49.768]], "sites_fractional": [["Ga", 0.0053, 0.5012, 0.5639], ["Ga", 0.1667, 0.8308, 0.5646], ["Ga", 0.999, 0.0016, 0.5636], ["Ga", 0.1734, 0.3357, 0.5648], ["Ga", 0.3329, 0.6682, 0.5636], ["Ga", 0.3417, 0.1719, 0.5636], ["Ga", 0.5078, 0.5025, 0.5635], ["Ga", 0.6646, 0.8276, 0.5619], ["Ga", 0.5052, 0.0007, 0.563], ["Ga", 0.6719, 0.3308, 0.5634], ["Ga", 0.8345, 0.6693, 0.5636], ["Ga", 0.8343, 0.164, 0.5606], ["N", 0.1681, 0.6663, 0.5493], ["N", 0.3355, 0.9998, 0.5525], ["N", 0.1702, 0.1675, 0.5521], ["N", 0.3372, 0.5014, 0.5519], ["N", 0.4995, 0.8325, 0.5508], ["N", 0.5084, 0.336, 0.5504], ["N", 0.6697, 0.6661, 0.5486], ["N", 0.8321, 0.9967, 0.5501], ["N", 0.6695, 0.1654, 0.549], ["N", 0.8378, 0.5014, 0.5522], ["N", 0.0034, 0.8377, 0.5519], ["N", 0.0041, 0.3315, 0.5517], ["Ga", 0.167, 0.6668, 0.5112], ["Ga", 0.3332, 0.9994, 0.5121], ["Ga", 0.1672, 0.1669, 0.512], ["Ga", 0.3342, 0.5007, 0.512], ["Ga", 0.4996, 0.8329, 0.5114], ["Ga", 0.5016, 0.3343, 0.5114], ["Ga", 0.667, 0.6662, 0.5107], ["Ga", 0.833, 0.9988, 0.5109], ["Ga", 0.6665, 0.1665, 0.5106], ["Ga", 0.8341, 0.5005, 0.5121], ["Ga", 0.0005, 0.8337, 0.512], ["Ga", 0.0014, 0.334, 0.5116], ["N", 0.0, 0.5, 0.4987], ["N", 0.1667, 0.8333, 0.4987], ["N", 0.0, 0.0, 0.4987], ["N", 0.1667, 0.3333, 0.4987], ["N", 0.3333, 0.6667, 0.4987], ["N", 0.3333, 0.1667, 0.4987], ["N", 0.5, 0.5, 0.4987], ["N", 0.6667, 0.8333, 0.4987], ["N", 0.5, 0.0, 0.4987], ["N", 0.6667, 0.3333, 0.4987], ["N", 0.8333, 0.6667, 0.4987], ["N", 0.8333, 0.1667, 0.4987], ["Ga", 0.0, 0.5, 0.4594], ["Ga", 0.1667, 0.8333, 0.4594], ["Ga", 0.0, 0.0, 0.4594], ["Ga", 0.1667, 0.3333, 0.4594], ["Ga", 0.3333, 0.6667, 0.4594], ["Ga", 0.3333, 0.1667, 0.4594], ["Ga", 0.5, 0.5, 0.4594], ["Ga", 0.6667, 0.8333, 0.4594], ["Ga", 0.5, 0.0, 0.4594], ["Ga", 0.6667, 0.3333, 0.4594], ["Ga", 0.8333, 0.6667, 0.4594], ["Ga", 0.8333, 0.1667, 0.4594], ["N", 0.1667, 0.6667, 0.4465], ["N", 0.3333, 1.0, 0.4465], ["N", 0.1667, 0.1667, 0.4465], ["N", 0.3333, 0.5, 0.4465], ["N", 0.5, 0.8333, 0.4465], ["N", 0.5, 0.3333, 0.4465], ["N", 0.6667, 0.6667, 0.4465], ["N", 0.8333, 1.0, 0.4465], ["N", 0.6667, 0.1667, 0.4465], ["N", 0.8333, 0.5, 0.4465], ["N", 0.0, 0.8333, 0.4465], ["N", 1.0, 0.3333, 0.4465], ["Ga", 0.1667, 0.6667, 0.4072], ["Ga", 0.3333, 1.0, 0.4072], ["Ga", 0.1667, 0.1667, 0.4072], ["Ga", 0.3333, 0.5, 0.4072], ["Ga", 0.5, 0.8333, 0.4072], ["Ga", 0.5, 0.3333, 0.4072], ["Ga", 0.6667, 0.6667, 0.4072], ["Ga", 0.8333, 1.0, 0.4072], ["Ga", 0.6667, 0.1667, 0.4072], ["Ga", 0.8333, 0.5, 0.4072], ["Ga", 0.0, 0.8333, 0.4072], ["Ga", 1.0, 0.3333, 0.4072], ["N", 0.0, 0.5, 0.3943], ["N", 0.1667, 0.8333, 0.3943], ["N", 0.0, 0.0, 0.3943], ["N", 0.1667, 0.3333, 0.3943], ["N", 0.3333, 0.6667, 0.3943], ["N", 0.3333, 0.1667, 0.3943], ["N", 0.5, 0.5, 0.3943], ["N", 0.6667, 0.8333, 0.3943], ["N", 0.5, 0.0, 0.3943], ["N", 0.6667, 0.3333, 0.3943], ["N", 0.8333, 0.6667, 0.3943], ["N", 0.8333, 0.1667, 0.3943], ["Ga", 0.0, 0.5, 0.355], ["Ga", 0.1667, 0.8333, 0.355], ["Ga", 0.0, 0.0, 0.355], ["Ga", 0.1667, 0.3333, 0.355], ["Ga", 0.3333, 0.6667, 0.355], ["Ga", 0.3333, 0.1667, 0.355], ["Ga", 0.5, 0.5, 0.355], ["Ga", 0.6667, 0.8333, 0.355], ["Ga", 0.5, 0.0, 0.355], ["Ga", 0.6667, 0.3333, 0.355], ["Ga", 0.8333, 0.6667, 0.355], ["Ga", 0.8333, 0.1667, 0.355], ["N", 0.1667, 0.6667, 0.3422], ["N", 0.3333, 1.0, 0.3422], ["N", 0.1667, 0.1667, 0.3422], ["N", 0.3333, 0.5, 0.3422], ["N", 0.5, 0.8333, 0.3422], ["N", 0.5, 0.3333, 0.3422], ["N", 0.6667, 0.6667, 0.3422], ["N", 0.8333, 1.0, 0.3422], ["N", 0.6667, 0.1667, 0.3422], ["N", 0.8333, 0.5, 0.3422], ["N", 0.0, 0.8333, 0.3422], ["N", 1.0, 0.3333, 0.3422], ["H", 0.3333, 1.0, 0.3217], ["H", 0.1667, 0.1667, 0.3217], ["H", 0.3333, 0.5, 0.3217], ["H", 0.5, 0.8333, 0.3217], ["H", 0.6667, 0.6667, 0.3217], ["H", 0.6667, 0.1667, 0.3217], ["H", 0.8333, 0.5, 0.3217], ["H", 0.0, 0.8333, 0.3217], ["H", 1.0, 0.3333, 0.3217], ["Ga", 0.0023, 0.4983, 0.0009], ["Ga", 0.1694, 0.8323, 0.0004], ["Ga", 0.9992, 0.9976, 0.9999], ["Ga", 0.1656, 0.332, 0.001], ["Ga", 0.3339, 0.6666, 0.0005], ["Ga", 0.3357, 0.1665, 0.0013], ["Ga", 0.5018, 0.4969, 0.0004], ["Ga", 0.6678, 0.8319, 0.0005], ["Ga", 0.4996, 0.9977, 0.0002], ["Ga", 0.6649, 0.3313, 0.0005], ["Ga", 0.8339, 0.6665, 0.0006], ["Ga", 0.8365, 0.168, 0.0002], ["N", 0.1663, 0.6646, 0.0135], ["N", 0.3344, 0.0002, 0.0134], ["N", 0.1659, 0.1642, 0.0121], ["N", 0.3347, 0.4992, 0.0119], ["N", 0.5028, 0.8323, 0.0132], ["N", 0.5008, 0.3324, 0.0145], ["N", 0.6657, 0.664, 0.0132], ["N", 0.8342, 0.0009, 0.0128], ["N", 0.6673, 0.1649, 0.0119], ["N", 0.8338, 0.4989, 0.0118], ["N", 0.0031, 0.8327, 0.0129], ["N", 0.0003, 0.3323, 0.0145], ["Ga", 0.1666, 0.6664, 0.0524], ["Ga", 0.3336, 0.0, 0.0524], ["Ga", 0.1664, 0.1661, 0.0521], ["Ga", 0.3339, 0.5002, 0.0519], ["Ga", 0.5007, 0.8333, 0.0523], ["Ga", 0.5002, 0.3334, 0.0529], ["Ga", 0.6663, 0.6662, 0.0523], ["Ga", 0.8335, 0.0004, 0.0521], ["Ga", 0.6668, 0.1662, 0.0519], ["Ga", 0.8335, 0.5, 0.0519], ["Ga", 0.0009, 0.8335, 0.0521], ["Ga", 0.9999, 0.3331, 0.0528], ["N", 0.0, 0.5, 0.065], ["N", 0.1667, 0.8333, 0.065], ["N", 0.0, 0.0, 0.065], ["N", 0.1667, 0.3333, 0.065], ["N", 0.3333, 0.6667, 0.065], ["N", 0.3333, 0.1667, 0.065], ["N", 0.5, 0.5, 0.065], ["N", 0.6667, 0.8333, 0.065], ["N", 0.5, 0.0, 0.065], ["N", 0.6667, 0.3333, 0.065], ["N", 0.8333, 0.6667, 0.065], ["N", 0.8333, 0.1667, 0.065], ["Ga", 0.0, 0.5, 0.1044], ["Ga", 0.1667, 0.8333, 0.1044], ["Ga", 0.0, 0.0, 0.1044], ["Ga", 0.1667, 0.3333, 0.1044], ["Ga", 0.3333, 0.6667, 0.1044], ["Ga", 0.3333, 0.1667, 0.1044], ["Ga", 0.5, 0.5, 0.1044], ["Ga", 0.6667, 0.8333, 0.1044], ["Ga", 0.5, 0.0, 0.1044], ["Ga", 0.6667, 0.3333, 0.1044], ["Ga", 0.8333, 0.6667, 0.1044], ["Ga", 0.8333, 0.1667, 0.1044], ["N", 0.1667, 0.6667, 0.1172], ["N", 0.3333, 1.0, 0.1172], ["N", 0.1667, 0.1667, 0.1172], ["N", 0.3333, 0.5, 0.1172], ["N", 0.5, 0.8333, 0.1172], ["N", 0.5, 0.3333, 0.1172], ["N", 0.6667, 0.6667, 0.1172], ["N", 0.8333, 1.0, 0.1172], ["N", 0.6667, 0.1667, 0.1172], ["N", 0.8333, 0.5, 0.1172], ["N", 0.0, 0.8333, 0.1172], ["N", 1.0, 0.3333, 0.1172], ["Ga", 0.1667, 0.6667, 0.1566], ["Ga", 0.3333, 1.0, 0.1566], ["Ga", 0.1667, 0.1667, 0.1566], ["Ga", 0.3333, 0.5, 0.1566], ["Ga", 0.5, 0.8333, 0.1566], ["Ga", 0.5, 0.3333, 0.1566], ["Ga", 0.6667, 0.6667, 0.1566], ["Ga", 0.8333, 1.0, 0.1566], ["Ga", 0.6667, 0.1667, 0.1566], ["Ga", 0.8333, 0.5, 0.1566], ["Ga", 0.0, 0.8333, 0.1566], ["Ga", 1.0, 0.3333, 0.1566], ["N", 0.0, 0.5, 0.1694], ["N", 0.1667, 0.8333, 0.1694], ["N", 0.0, 0.0, 0.1694], ["N", 0.1667, 0.3333, 0.1694], ["N", 0.3333, 0.6667, 0.1694], ["N", 0.3333, 0.1667, 0.1694], ["N", 0.5, 0.5, 0.1694], ["N", 0.6667, 0.8333, 0.1694], ["N", 0.5, 0.0, 0.1694], ["N", 0.6667, 0.3333, 0.1694], ["N", 0.8333, 0.6667, 0.1694], ["N", 0.8333, 0.1667, 0.1694], ["Ga", 0.0, 0.5, 0.2087], ["Ga", 0.1667, 0.8333, 0.2087], ["Ga", 0.0, 0.0, 0.2087], ["Ga", 0.1667, 0.3333, 0.2087], ["Ga", 0.3333, 0.6667, 0.2087], ["Ga", 0.3333, 0.1667, 0.2087], ["Ga", 0.5, 0.5, 0.2087], ["Ga", 0.6667, 0.8333, 0.2087], ["Ga", 0.5, 0.0, 0.2087], ["Ga", 0.6667, 0.3333, 0.2087], ["Ga", 0.8333, 0.6667, 0.2087], ["Ga", 0.8333, 0.1667, 0.2087], ["N", 0.1667, 0.6667, 0.2216], ["N", 0.3333, 1.0, 0.2216], ["N", 0.1667, 0.1667, 0.2216], ["N", 0.3333, 0.5, 0.2216], ["N", 0.5, 0.8333, 0.2216], ["N", 0.5, 0.3333, 0.2216], ["N", 0.6667, 0.6667, 0.2216], ["N", 0.8333, 1.0, 0.2216], ["N", 0.6667, 0.1667, 0.2216], ["N", 0.8333, 0.5, 0.2216], ["N", 0.0, 0.8333, 0.2216], ["N", 1.0, 0.3333, 0.2216], ["H", 0.3333, 1.0, 0.2421], ["H", 0.1667, 0.1667, 0.2421], ["H", 0.3333, 0.5, 0.2421], ["H", 0.5, 0.8333, 0.2421], ["H", 0.6667, 0.6667, 0.2421], ["H", 0.6667, 0.1667, 0.2421], ["H", 0.8333, 0.5, 0.2421], ["H", 0.0, 0.8333, 0.2421], ["H", 1.0, 0.3333, 0.2421], ["O", 0.4975, 0.2469, 0.8754], ["P", 0.1733, 0.2913, 0.6304], ["P", 0.3671, 0.4735, 0.6747], ["O", 0.7517, 0.5355, 0.8621], ["P", 0.3249, 0.1406, 0.6215], ["O", 0.4355, 0.1839, 0.6448], ["O", 0.6448, 0.3942, 0.7624], ["O", 0.2057, 0.8323, 0.964], ["O", 0.7215, 0.2489, 0.7189], ["O", 0.9319, 0.4318, 0.745], ["O", 0.6808, 0.149, 0.642], ["P", 0.5454, 0.335, 0.657], ["O", 0.0056, 0.61, 0.8719], ["O", 0.8612, 0.425, 0.6809], ["P", 0.8851, 0.8769, 0.8935], ["Ca", 0.6687, 0.3237, 0.8437], ["P", 0.1372, 0.1299, 0.8818], ["O", 0.4378, 0.6208, 0.6665], ["O", 0.4444, 0.3882, 0.6664], ["O", 0.9665, 0.9635, 0.963], ["O", 0.2137, 0.1769, 0.6352], ["O", 0.3618, 0.198, 0.9644], ["O", 0.2089, 0.7003, 0.6883], ["O", 0.7987, 0.9129, 0.8776], ["O", 0.0228, 0.0973, 0.7663], ["P", 0.8335, 0.8291, 0.954], ["O", 0.2606, 0.9975, 0.6116], ["O", 0.4701, 0.9631, 0.9637], ["O", 0.6664, 0.688, 0.6402], ["O", 0.7044, 0.2898, 0.5985], ["O", 0.1611, 0.8716, 0.662], ["O", 0.2745, 0.1993, 0.8995], ["O", 0.0641, 0.7068, 0.7258], ["P", 0.0058, 0.7381, 0.7507], ["O", 0.5873, 0.2868, 0.6838], ["O", 0.1413, 0.3352, 0.7501], ["O", 0.2825, 0.899, 0.8065], ["O", 0.1238, 0.4771, 0.8808], ["O", 0.3917, 0.2461, 0.5985], ["O", 0.0128, 0.8816, 0.7478], ["P", 0.8972, 0.0786, 0.6197], ["O", 0.3366, 0.6985, 0.9641], ["O", 0.8365, 0.6994, 0.964], ["P", 0.4201, 0.2036, 0.9007], ["P", 0.8314, 0.2829, 0.7436], ["O", 0.0085, 0.4703, 0.9639], ["O", 0.5432, 0.5349, 0.5995], ["O", 0.0372, 0.0057, 0.9012], ["O", 0.9245, 0.7695, 0.8828], ["P", 0.4973, 0.3263, 0.9544], ["O", 0.1044, 0.9678, 0.7933], ["O", 0.387, 0.8599, 0.6543], ["O", 0.496, 0.3219, 0.923], ["P", 0.401, 0.9311, 0.897], ["O", 0.8033, 0.9799, 0.6395], ["O", 0.844, 0.6325, 0.7528], ["O", 0.2318, 0.3962, 0.6534], ["P", 0.6749, 0.1558, 0.6129], ["O", 0.8378, 0.8577, 0.7845], ["O", 0.2738, 0.6713, 0.7344], ["O", 0.0098, 0.3399, 0.9226], ["O", 0.0848, 0.2398, 0.8864], ["P", 0.8587, 0.6013, 0.8835], ["O", 0.1464, 0.0987, 0.8541], ["Ca", 0.5638, 0.8278, 0.6446], ["P", 0.0406, 0.1928, 0.74], ["O", 0.5039, 0.4625, 0.9634], ["O", 0.8193, 0.1427, 0.6008], ["O", 0.1316, 0.3275, 0.9642], ["O", 0.2077, 0.3527, 0.6027], ["O", 0.5545, 0.0249, 0.5994], ["O", 0.3895, 0.0653, 0.9134], ["O", 0.3321, 0.8219, 0.9232], ["P", 0.6696, 0.6716, 0.6109], ["O", 0.8072, 0.687, 0.5994], ["O", 0.0524, 0.1315, 0.715], ["O", 0.8253, 0.821, 0.923], ["O", 0.0899, 0.3144, 0.8195], ["O", 0.6271, 0.3213, 0.9638], ["O", 0.5503, 0.9803, 0.8952], ["P", 0.156, 0.6492, 0.6103], ["O", 0.8681, 0.2061, 0.963], ["O", 0.0496, 0.5002, 0.6003], ["O", 0.726, 0.2233, 0.768], ["O", 0.8357, 0.5496, 0.9111], ["P", 0.1319, 0.8445, 0.8054], ["O", 0.2578, 0.5538, 0.7945], ["P", 0.0161, 0.4866, 0.8609], ["O", 0.8857, 0.3544, 0.8569], ["P", 0.1531, 0.4627, 0.814], ["O", 0.7194, 0.4771, 0.7148], ["O", 0.0264, 0.7616, 0.8256], ["O", 0.8817, 0.1763, 0.7406], ["P", 0.3374, 0.8306, 0.9538], ["O", 0.012, 0.2161, 0.635], ["P", 0.7389, 0.3641, 0.6978], ["P", 0.9795, 0.9469, 0.775], ["O", 0.113, 0.547, 0.8345], ["O", 0.3142, 0.9138, 0.7201], ["O", 0.6594, 0.4268, 0.6396], ["P", 0.2361, 0.7943, 0.6618], ["O", 0.9787, 0.0422, 0.5998], ["O", 0.1095, 0.7468, 0.598], ["O", 0.2756, 0.445, 0.9144], ["O", 0.8149, 0.4276, 0.8015], ["Ca", 0.3438, 0.5253, 0.7448], ["P", 0.2372, 0.7618, 0.7182], ["P", 0.1382, 0.381, 0.9024], ["O", 0.5909, 0.568, 0.7422], ["P", 0.6936, 0.5211, 0.7433], ["O", 0.7019, 0.8299, 0.9638], ["P", 0.0044, 0.3365, 0.9544], ["P", 0.6912, 0.3231, 0.7863], ["O", 0.3053, 0.6874, 0.6003], ["O", 0.1545, 0.6528, 0.641], ["O", 0.5649, 0.2362, 0.8027], ["O", 0.6492, 0.7948, 0.5982], ["O", 0.2925, 0.8764, 0.8764], ["O", 0.3178, 0.4339, 0.7024], ["O", 0.0756, 0.7347, 0.7765]]}, "structure_after_r2scan": {"lattice_angstrom": [[9.567, 5.524, 0.0], [-9.567, 5.524, 0.0], [0.0, 0.0, 49.768]], "sites_fractional": [["Ga", 0.0033, 0.5017, 0.5637], ["Ga", 0.1655, 0.8338, 0.5659], ["Ga", 0.9972, 0.0034, 0.5649], ["Ga", 0.1707, 0.3365, 0.5632], ["Ga", 0.3314, 0.6682, 0.5635], ["Ga", 0.3376, 0.1701, 0.5647], ["Ga", 0.5048, 0.5045, 0.5637], ["Ga", 0.6653, 0.8296, 0.5617], ["Ga", 0.503, 0.0028, 0.5633], ["Ga", 0.6695, 0.3331, 0.5635], ["Ga", 0.8314, 0.6686, 0.5643], ["Ga", 0.8313, 0.1645, 0.5613], ["N", 0.1665, 0.6684, 0.5495], ["N", 0.3337, 0.0004, 0.5522], ["N", 0.168, 0.1671, 0.552], ["N", 0.3356, 0.5026, 0.5511], ["N", 0.4989, 0.8345, 0.5511], ["N", 0.5048, 0.3365, 0.5509], ["N", 0.6683, 0.6667, 0.5486], ["N", 0.8321, 0.9996, 0.55], ["N", 0.6682, 0.1673, 0.5493], ["N", 0.8362, 0.5025, 0.552], ["N", 0.0008, 0.8382, 0.5527], ["N", 0.0006, 0.3317, 0.5514], ["Ga", 0.1668, 0.6672, 0.5114], ["Ga", 0.3328, 0.9995, 0.5124], ["Ga", 0.1668, 0.1664, 0.5122], ["Ga", 0.3343, 0.5011, 0.5118], ["Ga", 0.4995, 0.8334, 0.5117], ["Ga", 0.501, 0.3343, 0.5119], ["Ga", 0.6669, 0.6662, 0.5108], ["Ga", 0.8333, 0.9995, 0.5112], ["Ga", 0.6664, 0.1667, 0.5108], ["Ga", 0.8338, 0.5008, 0.5122], ["Ga", 0.0003, 0.8339, 0.5127], ["Ga", 0.0004, 0.3337, 0.5116], ["N", 0.0, 0.5, 0.4987], ["N", 0.1667, 0.8333, 0.4987], ["N", 0.0, 0.0, 0.4987], ["N", 0.1667, 0.3333, 0.4987], ["N", 0.3333, 0.6667, 0.4987], ["N", 0.3333, 0.1667, 0.4987], ["N", 0.5, 0.5, 0.4987], ["N", 0.6667, 0.8333, 0.4987], ["N", 0.5, 0.0, 0.4987], ["N", 0.6667, 0.3333, 0.4987], ["N", 0.8333, 0.6667, 0.4987], ["N", 0.8333, 0.1667, 0.4987], ["Ga", 0.0, 0.5, 0.4594], ["Ga", 0.1667, 0.8333, 0.4594], ["Ga", 0.0, 0.0, 0.4594], ["Ga", 0.1667, 0.3333, 0.4594], ["Ga", 0.3333, 0.6667, 0.4594], ["Ga", 0.3333, 0.1667, 0.4594], ["Ga", 0.5, 0.5, 0.4594], ["Ga", 0.6667, 0.8333, 0.4594], ["Ga", 0.5, 0.0, 0.4594], ["Ga", 0.6667, 0.3333, 0.4594], ["Ga", 0.8333, 0.6667, 0.4594], ["Ga", 0.8333, 0.1667, 0.4594], ["N", 0.1667, 0.6667, 0.4465], ["N", 0.3333, 1.0, 0.4465], ["N", 0.1667, 0.1667, 0.4465], ["N", 0.3333, 0.5, 0.4465], ["N", 0.5, 0.8333, 0.4465], ["N", 0.5, 0.3333, 0.4465], ["N", 0.6667, 0.6667, 0.4465], ["N", 0.8333, 1.0, 0.4465], ["N", 0.6667, 0.1667, 0.4465], ["N", 0.8333, 0.5, 0.4465], ["N", 0.0, 0.8333, 0.4465], ["N", 1.0, 0.3333, 0.4465], ["Ga", 0.1667, 0.6667, 0.4072], ["Ga", 0.3333, 1.0, 0.4072], ["Ga", 0.1667, 0.1667, 0.4072], ["Ga", 0.3333, 0.5, 0.4072], ["Ga", 0.5, 0.8333, 0.4072], ["Ga", 0.5, 0.3333, 0.4072], ["Ga", 0.6667, 0.6667, 0.4072], ["Ga", 0.8333, 1.0, 0.4072], ["Ga", 0.6667, 0.1667, 0.4072], ["Ga", 0.8333, 0.5, 0.4072], ["Ga", 0.0, 0.8333, 0.4072], ["Ga", 1.0, 0.3333, 0.4072], ["N", 0.0, 0.5, 0.3943], ["N", 0.1667, 0.8333, 0.3943], ["N", 0.0, 0.0, 0.3943], ["N", 0.1667, 0.3333, 0.3943], ["N", 0.3333, 0.6667, 0.3943], ["N", 0.3333, 0.1667, 0.3943], ["N", 0.5, 0.5, 0.3943], ["N", 0.6667, 0.8333, 0.3943], ["N", 0.5, 0.0, 0.3943], ["N", 0.6667, 0.3333, 0.3943], ["N", 0.8333, 0.6667, 0.3943], ["N", 0.8333, 0.1667, 0.3943], ["Ga", 0.0, 0.5, 0.355], ["Ga", 0.1667, 0.8333, 0.355], ["Ga", 0.0, 0.0, 0.355], ["Ga", 0.1667, 0.3333, 0.355], ["Ga", 0.3333, 0.6667, 0.355], ["Ga", 0.3333, 0.1667, 0.355], ["Ga", 0.5, 0.5, 0.355], ["Ga", 0.6667, 0.8333, 0.355], ["Ga", 0.5, 0.0, 0.355], ["Ga", 0.6667, 0.3333, 0.355], ["Ga", 0.8333, 0.6667, 0.355], ["Ga", 0.8333, 0.1667, 0.355], ["N", 0.1667, 0.6667, 0.3422], ["N", 0.3333, 1.0, 0.3422], ["N", 0.1667, 0.1667, 0.3422], ["N", 0.3333, 0.5, 0.3422], ["N", 0.5, 0.8333, 0.3422], ["N", 0.5, 0.3333, 0.3422], ["N", 0.6667, 0.6667, 0.3422], ["N", 0.8333, 1.0, 0.3422], ["N", 0.6667, 0.1667, 0.3422], ["N", 0.8333, 0.5, 0.3422], ["N", 0.0, 0.8333, 0.3422], ["N", 1.0, 0.3333, 0.3422], ["H", 0.3333, 1.0, 0.3217], ["H", 0.1667, 0.1667, 0.3217], ["H", 0.3333, 0.5, 0.3217], ["H", 0.5, 0.8333, 0.3217], ["H", 0.6667, 0.6667, 0.3217], ["H", 0.6667, 0.1667, 0.3217], ["H", 0.8333, 0.5, 0.3217], ["H", 0.0, 0.8333, 0.3217], ["H", 1.0, 0.3333, 0.3217], ["Ga", 0.0006, 0.4981, 0.0009], ["Ga", 0.1712, 0.8328, 0.999], ["Ga", 0.9965, 0.9951, 0.9985], ["Ga", 0.1635, 0.3312, 0.0005], ["Ga", 0.334, 0.6668, 0.0001], ["Ga", 0.3333, 0.1664, 0.0018], ["Ga", 0.5006, 0.4975, 0.0006], ["Ga", 0.6669, 0.8309, 0.0002], ["Ga", 0.5003, 0.9983, 0.0007], ["Ga", 0.662, 0.3309, 0.9997], ["Ga", 0.833, 0.6655, 0.0006], ["Ga", 0.8353, 0.1684, 0.0003], ["N", 0.1663, 0.6653, 0.013], ["N", 0.334, 1.0, 0.0132], ["N", 0.1621, 0.1625, 0.0119], ["N", 0.3328, 0.4989, 0.0119], ["N", 0.5025, 0.8319, 0.0133], ["N", 0.4994, 0.3326, 0.0147], ["N", 0.6653, 0.6639, 0.0134], ["N", 0.8336, 0.0004, 0.0124], ["N", 0.6668, 0.1663, 0.012], ["N", 0.8316, 0.4974, 0.0118], ["N", 0.0044, 0.8327, 0.0122], ["N", 0.9995, 0.3326, 0.0146], ["Ga", 0.1666, 0.6668, 0.0521], ["Ga", 0.3332, 0.9997, 0.0522], ["Ga", 0.1653, 0.1657, 0.0518], ["Ga", 0.3334, 0.5001, 0.0518], ["Ga", 0.5008, 0.8331, 0.0522], ["Ga", 0.5003, 0.3336, 0.0529], ["Ga", 0.6662, 0.6663, 0.0523], ["Ga", 0.8336, 0.0003, 0.0518], ["Ga", 0.6668, 0.1668, 0.0518], ["Ga", 0.8329, 0.4995, 0.0518], ["Ga", 0.0014, 0.8338, 0.0517], ["Ga", 0.9999, 0.3332, 0.0528], ["N", 0.0, 0.5, 0.065], ["N", 0.1667, 0.8333, 0.065], ["N", 0.0, 0.0, 0.065], ["N", 0.1667, 0.3333, 0.065], ["N", 0.3333, 0.6667, 0.065], ["N", 0.3333, 0.1667, 0.065], ["N", 0.5, 0.5, 0.065], ["N", 0.6667, 0.8333, 0.065], ["N", 0.5, 0.0, 0.065], ["N", 0.6667, 0.3333, 0.065], ["N", 0.8333, 0.6667, 0.065], ["N", 0.8333, 0.1667, 0.065], ["Ga", 0.0, 0.5, 0.1044], ["Ga", 0.1667, 0.8333, 0.1044], ["Ga", 0.0, 0.0, 0.1044], ["Ga", 0.1667, 0.3333, 0.1044], ["Ga", 0.3333, 0.6667, 0.1044], ["Ga", 0.3333, 0.1667, 0.1044], ["Ga", 0.5, 0.5, 0.1044], ["Ga", 0.6667, 0.8333, 0.1044], ["Ga", 0.5, 0.0, 0.1044], ["Ga", 0.6667, 0.3333, 0.1044], ["Ga", 0.8333, 0.6667, 0.1044], ["Ga", 0.8333, 0.1667, 0.1044], ["N", 0.1667, 0.6667, 0.1172], ["N", 0.3333, 1.0, 0.1172], ["N", 0.1667, 0.1667, 0.1172], ["N", 0.3333, 0.5, 0.1172], ["N", 0.5, 0.8333, 0.1172], ["N", 0.5, 0.3333, 0.1172], ["N", 0.6667, 0.6667, 0.1172], ["N", 0.8333, 1.0, 0.1172], ["N", 0.6667, 0.1667, 0.1172], ["N", 0.8333, 0.5, 0.1172], ["N", 0.0, 0.8333, 0.1172], ["N", 1.0, 0.3333, 0.1172], ["Ga", 0.1667, 0.6667, 0.1566], ["Ga", 0.3333, 1.0, 0.1566], ["Ga", 0.1667, 0.1667, 0.1566], ["Ga", 0.3333, 0.5, 0.1566], ["Ga", 0.5, 0.8333, 0.1566], ["Ga", 0.5, 0.3333, 0.1566], ["Ga", 0.6667, 0.6667, 0.1566], ["Ga", 0.8333, 1.0, 0.1566], ["Ga", 0.6667, 0.1667, 0.1566], ["Ga", 0.8333, 0.5, 0.1566], ["Ga", 0.0, 0.8333, 0.1566], ["Ga", 1.0, 0.3333, 0.1566], ["N", 0.0, 0.5, 0.1694], ["N", 0.1667, 0.8333, 0.1694], ["N", 0.0, 0.0, 0.1694], ["N", 0.1667, 0.3333, 0.1694], ["N", 0.3333, 0.6667, 0.1694], ["N", 0.3333, 0.1667, 0.1694], ["N", 0.5, 0.5, 0.1694], ["N", 0.6667, 0.8333, 0.1694], ["N", 0.5, 0.0, 0.1694], ["N", 0.6667, 0.3333, 0.1694], ["N", 0.8333, 0.6667, 0.1694], ["N", 0.8333, 0.1667, 0.1694], ["Ga", 0.0, 0.5, 0.2087], ["Ga", 0.1667, 0.8333, 0.2087], ["Ga", 0.0, 0.0, 0.2087], ["Ga", 0.1667, 0.3333, 0.2087], ["Ga", 0.3333, 0.6667, 0.2087], ["Ga", 0.3333, 0.1667, 0.2087], ["Ga", 0.5, 0.5, 0.2087], ["Ga", 0.6667, 0.8333, 0.2087], ["Ga", 0.5, 0.0, 0.2087], ["Ga", 0.6667, 0.3333, 0.2087], ["Ga", 0.8333, 0.6667, 0.2087], ["Ga", 0.8333, 0.1667, 0.2087], ["N", 0.1667, 0.6667, 0.2216], ["N", 0.3333, 1.0, 0.2216], ["N", 0.1667, 0.1667, 0.2216], ["N", 0.3333, 0.5, 0.2216], ["N", 0.5, 0.8333, 0.2216], ["N", 0.5, 0.3333, 0.2216], ["N", 0.6667, 0.6667, 0.2216], ["N", 0.8333, 1.0, 0.2216], ["N", 0.6667, 0.1667, 0.2216], ["N", 0.8333, 0.5, 0.2216], ["N", 0.0, 0.8333, 0.2216], ["N", 1.0, 0.3333, 0.2216], ["H", 0.3333, 1.0, 0.2421], ["H", 0.1667, 0.1667, 0.2421], ["H", 0.3333, 0.5, 0.2421], ["H", 0.5, 0.8333, 0.2421], ["H", 0.6667, 0.6667, 0.2421], ["H", 0.6667, 0.1667, 0.2421], ["H", 0.8333, 0.5, 0.2421], ["H", 0.0, 0.8333, 0.2421], ["H", 1.0, 0.3333, 0.2421], ["O", 0.4464, 0.2245, 0.8761], ["P", 0.163, 0.2992, 0.6285], ["P", 0.3245, 0.4358, 0.6791], ["O", 0.7139, 0.4441, 0.8646], ["P", 0.2974, 0.1339, 0.62], ["O", 0.3896, 0.1489, 0.6452], ["O", 0.638, 0.3324, 0.7721], ["O", 0.217, 0.8367, 0.9625], ["O", 0.6836, 0.2019, 0.7172], ["O", 0.925, 0.3665, 0.7368], ["O", 0.6705, 0.1647, 0.6427], ["P", 0.4812, 0.2932, 0.662], ["O", 0.9657, 0.5405, 0.8768], ["O", 0.8033, 0.4185, 0.6857], ["P", 0.8545, 0.8224, 0.8909], ["Ca", 0.6165, 0.1966, 0.8558], ["P", 0.1083, 0.0944, 0.884], ["O", 0.4487, 0.5757, 0.6776], ["O", 0.3645, 0.3134, 0.6764], ["O", 0.9575, 0.9531, 0.9616], ["O", 0.1938, 0.1787, 0.6338], ["O", 0.3513, 0.1991, 0.9652], ["O", 0.1729, 0.696, 0.6886], ["O", 0.7706, 0.8639, 0.8756], ["O", 0.8957, 0.9987, 0.7635], ["P", 0.8239, 0.8166, 0.953], ["O", 0.2142, 0.0035, 0.6047], ["O", 0.4804, 0.9667, 0.9642], ["O", 0.6649, 0.6919, 0.6402], ["O", 0.6987, 0.3023, 0.5991], ["O", 0.1988, 0.8821, 0.6548], ["O", 0.2326, 0.1483, 0.9057], ["O", 0.0407, 0.6859, 0.7287], ["P", 0.9709, 0.6935, 0.7544], ["O", 0.5356, 0.2393, 0.6861], ["O", 0.085, 0.2218, 0.7459], ["O", 0.247, 0.9196, 0.8084], ["O", 0.1016, 0.4207, 0.877], ["O", 0.3896, 0.2469, 0.5997], ["O", 0.9202, 0.7996, 0.7515], ["P", 0.8843, 0.0849, 0.6203], ["O", 0.3443, 0.7009, 0.9636], ["O", 0.8299, 0.69, 0.9642], ["P", 0.3899, 0.1895, 0.9032], ["P", 0.8078, 0.2226, 0.7366], ["O", 0.0053, 0.4717, 0.9641], ["O", 0.5315, 0.5488, 0.5994], ["O", 0.013, 0.9439, 0.8959], ["O", 0.866, 0.6951, 0.8827], ["P", 0.4861, 0.3262, 0.9545], ["O", 0.0364, 0.9322, 0.7927], ["O", 0.3909, 0.8145, 0.6603], ["O", 0.4708, 0.3185, 0.9232], ["P", 0.384, 0.9389, 0.897], ["O", 0.7964, 0.992, 0.6415], ["O", 0.8319, 0.5474, 0.7559], ["O", 0.2419, 0.4135, 0.6491], ["P", 0.6615, 0.1657, 0.6136], ["O", 0.765, 0.7779, 0.792], ["O", 0.2635, 0.6763, 0.733], ["O", 0.0022, 0.3423, 0.9229], ["O", 0.0384, 0.1821, 0.8952], ["P", 0.8146, 0.5277, 0.886], ["O", 0.1422, 0.1112, 0.8559], ["Ca", 0.5831, 0.8028, 0.6641], ["P", 0.9718, 0.0853, 0.7362], ["O", 0.4971, 0.4639, 0.9637], ["O", 0.8021, 0.1422, 0.6011], ["O", 0.1258, 0.3268, 0.9641], ["O", 0.1977, 0.3542, 0.6004], ["O", 0.5367, 0.0401, 0.5999], ["O", 0.3975, 0.0686, 0.9175], ["O", 0.3647, 0.8327, 0.9225], ["P", 0.6662, 0.6781, 0.6108], ["O", 0.7958, 0.6716, 0.6001], ["O", 0.9819, 0.003, 0.7145], ["O", 0.8072, 0.7969, 0.9225], ["O", 0.9492, 0.2297, 0.8122], ["O", 0.6152, 0.3183, 0.9634], ["O", 0.525, 0.9978, 0.8851], ["P", 0.1549, 0.6423, 0.6104], ["O", 0.8629, 0.2074, 0.9634], ["O", 0.0405, 0.4969, 0.6002], ["O", 0.7325, 0.1731, 0.7651], ["O", 0.7914, 0.4926, 0.9147], ["P", 0.0953, 0.8369, 0.8079], ["O", 0.1162, 0.4651, 0.7875], ["P", 0.9707, 0.4188, 0.8623], ["O", 0.846, 0.2796, 0.8652], ["P", 0.0006, 0.3761, 0.8058], ["O", 0.6395, 0.4004, 0.7239], ["O", 0.9965, 0.7466, 0.8282], ["O", 0.8348, 0.1063, 0.7273], ["P", 0.3504, 0.8354, 0.9531], ["O", 0.0026, 0.2303, 0.634], ["P", 0.6817, 0.3268, 0.7013], ["P", 0.8924, 0.8729, 0.7782], ["O", 0.028, 0.4694, 0.8336], ["O", 0.2787, 0.9115, 0.7197], ["O", 0.5825, 0.4075, 0.6458], ["P", 0.2414, 0.7808, 0.6617], ["O", 0.9649, 0.0488, 0.6002], ["O", 0.1181, 0.7488, 0.5993], ["O", 0.2576, 0.4075, 0.9122], ["O", 0.8625, 0.3893, 0.7944], ["Ca", 0.1685, 0.4514, 0.7431], ["P", 0.2121, 0.76, 0.7187], ["P", 0.1162, 0.3445, 0.9021], ["O", 0.5848, 0.5257, 0.7592], ["P", 0.6677, 0.4616, 0.7535], ["O", 0.6946, 0.8205, 0.9636], ["P", 0.9992, 0.3373, 0.9542], ["P", 0.7158, 0.2657, 0.7878], ["O", 0.3005, 0.6737, 0.6001], ["O", 0.1551, 0.6399, 0.6412], ["O", 0.6305, 0.1813, 0.8103], ["O", 0.6698, 0.8108, 0.5978], ["O", 0.2523, 0.8795, 0.8825], ["O", 0.2182, 0.3953, 0.7], ["O", 0.0561, 0.7184, 0.7794]]}, "definitions": "The barrier for holes is the channel's valence edge less the insulator's, and that for electrons is the insulator's conduction edge less the channel's. By our own rule, the glass's valence edge passes over one filled level for every 20 anions, which in oxides usually puts it 0.2 to 0.7 eV under the highest, and with nitrogen can put it further. Its conduction edge passes over up to as many empty levels that are spread over fewer than ten atoms.", "run_times": ["r²SCAN and HSE06 on the channel's crystal (4 atoms): 11 s on 16 vCPUs (Intel Xeon).", "melt, quench and vibrations of the glass with PET-MAD, 6 runs (111 atoms): 1,485 to 1,646 s each on 4 vCPUs (Intel Xeon).", "r²SCAN relaxation of the glass in the DFT code, 6 runs (111 atoms): 611 to 1,165 s each on 16 vCPUs (Intel Xeon).", "levels of the glass in the DFT code, once with HSE06 and twice with dielectric-dependent PBE0, 6 runs (111 atoms): 354 to 525 s each on 16 vCPUs (Intel Xeon).", "melt and quench of the insulator on the channel with PET-MAD, 10 runs (288 atoms): 672 to 2,153 s each on 16 vCPUs (AMD EPYC, Intel Xeon).", "r²SCAN relaxation of the stack in the DFT code, 10 runs (378 atoms): 727 to 1,660 s each on 16 vCPUs (Intel Xeon)."]}